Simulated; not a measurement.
{"formula": "C9H9N3O5", "space_group": "P2_1", "property": "band gap", "method": {"name": "HSE06, without phonons or spin–orbit coupling, but for the values that name the coupling", "program": "dft", "known_error": ""}, "notes": ["Coordinates of k are in the reciprocal axes of the conventional cell."], "structure": {"cell": {"a": 4.874, "b": 11.715, "c": 8.39, "beta": 99.42}, "sites": [["C", "2a", 0.0112, 0, 0.2105], ["C", "2a", 0.0574, 0.682, 0.2585], ["C", "2a", 0.0707, 0.1926, 0.3041], ["C", "2a", 0.0815, 0.2958, 0.7738], ["C", "2a", 0.1592, 0.0789, 0.3195], ["C", "2a", 0.1625, 0.7293, 0.801], ["C", "2a", 0.2168, 0.5386, 0.8999], ["C", "2a", 0.3096, 0.6508, 0.9032], ["C", "2a", 0.3841, 0.0366, 0.4487], ["H", "2a", 0.0564, 0.6593, 0.3848], ["H", "2a", 0.0616, 0.1171, 0.8161], ["H", "2a", 0.2212, 0.8182, 0.8043], ["H", "2a", 0.2729, 0.6835, 0.2394], ["H", "2a", 0.3016, 0.8689, 0.2435], ["H", "2a", 0.3376, 0.9504, 0.4841], ["H", "2a", 0.4087, 0.0912, 0.5547], ["H", "2a", 0.4146, 0.534, 0.5927], ["H", "2a", 0.4873, 0.6768, 0.9905], ["O", "2a", 0.094, 0.3661, 0.4351], ["O", "2a", 0.2278, 0.3976, 0.0937], ["O", "2a", 0.3359, 0.3072, 0.7918], ["O", "2a", 0.386, 0.9805, 0.9338], ["O", "2a", 0.475, 0.2689, 0.4466], ["N", "2a", 0.0939, 0.8856, 0.2215], ["N", "2a", 0.2246, 0.282, 0.4034], ["N", "2a", 0.3629, 0.4653, 0.0276]], "relaxed_in": "r²SCAN+rVV10", "starting_structure": "a measured one from the Crystallography Open Database"}, "values": {"band_gap_eV": 3.22, "gap_type": "indirect, but nearly direct", "valence_top_at": "zone-boundary point k = (0.5, 0, 0)", "conduction_bottom_at": "zone-boundary point k = (0.5, 0, −0.5)", "least_direct_gap_eV": 3.24, "least_direct_gap_at": "zone-boundary point k = (0.5, 0, −0.5)", "band_gap_with_spin_orbit_eV": 3.22}, "ground_state": {"method": "r²SCAN+rVV10", "program": "dft", "energy_above_hull_meV_per_atom": 440, "band_gap_eV": 2.36, "magnetic_order": "none"}, "notes_on_the_results": {"notes": ["Spin–orbit coupling doesn't change the gap in r²SCAN on this structure, and so is taken not to change HSE06's.", "The remaining notes are on the crystal's structure and ground state.", "Its volume ends 6% smaller than in the measured structure from which it began. The calculation leaves out thermal and zero-point expansion."]}, "run_times": {"this_property": ["HSE06 single point with band energies (52 atoms, 20 k-points, bands at 7 k-points): 72 s on 16 vCPUs (Intel Xeon).", "r²SCAN single point, 2 runs (52 atoms): 10 s (20 k-points) and 29 s (108 k-points) on 16 vCPUs (Intel Xeon).", "r²SCAN single point with band energies, 2 runs (52 atoms, 20 k-points): 23 s (bands at 47 k-points) and 36 s (bands at 80 k-points) on 16 vCPUs (Intel Xeon).", "r²SCAN+SOC single point with band energies (52 atoms, 20 k-points, with a search for the band edges over many further k-points): 4.1 min on 16 vCPUs (Intel Xeon).", "Together these used 1.8 vCPU-hours.", "Of these, the runs added for a study of the band edges with spin–orbit coupling (methods run: r²SCAN, r²SCAN+SOC) used 91 vCPU-minutes.", "A calculation may also rest on runs that weren't added for it."]}}